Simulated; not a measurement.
{"formula": "HfRhSb", "space_group": "F-43m", "property": "elastic stiffness", "method": {"name": "r²SCAN, from the stresses under strains of about 1% with the atoms relaxed, at 0 K", "program": "dft", "known_error": "In our tests of r²SCAN on semiconductors and insulators without moments, the bulk modulus was typically 6% from the measured one (167 crystals), and the shear modulus 4%, mostly too high (57)."}, "notes": ["The constants are the independent ones, in Voigt's notation.", "The first three moduli are a polycrystal's, as Hill's means of Reuss's and Voigt's bounds, and they give the sound speeds and the Debye temperature. The hydrostatic bulk modulus is a single crystal's, in the limit of zero pressure. The minimum conductivity is Cahill's estimate of what vibrations alone would carry in the same solid fully disordered, at high temperature, and isn't the crystal's.", "An elastically stable crystal can still have unstable vibrations.", "The values leave out spin–orbit coupling.", "The remaining notes are on the crystal's structure and ground state.", "The gap in r²SCAN is typically 20 to 30% too narrow, by our tests."], "caution": "The crystal's structure or ground state is in some doubt; see the notes after the results.", "structure": {"cell": {"a": 6.265}, "sites": [["Hf", "4a", 0, 0, 0], ["Rh", "4c", 0.25, 0.25, 0.25], ["Sb", "4b", 0.5, 0.5, 0.5]], "relaxed_in": "r²SCAN", "starting_structure": "a calculated one from the Open Quantum Materials Database"}, "values": {"bulk_modulus_GPa": 155, "shear_modulus_GPa": 70.9, "young_modulus_GPa": 184, "poisson_ratio": 0.3, "elastically_stable": true, "elastic_constants_GPa": {"C11": 241, "C12": 112, "C44": 75.3}, "density_g_per_cm3": 10.9, "hydrostatic_bulk_modulus_GPa": 155, "bulk_modulus_bounds_GPa": [155, 155], "shear_modulus_bounds_GPa": [70.6, 71.1], "universal_anisotropy_index": 0.03, "bulk_over_shear_modulus": 2.19, "young_moduli_along_x_y_z_GPa": [170, 170, 170], "linear_compressibilities_along_x_y_z_per_TPa": [2.15, 2.15, 2.15], "longitudinal_sound_speed_km_per_s": 4.79, "transverse_sound_speed_km_per_s": 2.55, "mean_sound_speed_km_per_s": 2.85, "debye_temperature_K": 310, "minimum_lattice_thermal_conductivity_W_per_m_K": 0.73}, "ground_state": {"method": "r²SCAN", "program": "dft", "energy_above_hull_meV_per_atom": 0, "magnetic_order": "none"}, "notes_on_the_results": {"notes": ["The remaining notes are on the crystal's structure and ground state.", "Learned potentials relaxed some other structures of this formula and put them higher, and DFT didn't calculate them, so one may still be lower."]}, "run_times": {"this_property": ["r²SCAN relaxation in a fixed cell for the elastic constants, 2 runs (3 atoms, 7×7×7 k-mesh, 4 steps): 14 s each on 4 vCPUs (AMD EPYC)."]}}